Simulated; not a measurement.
{"formula": "LaP2", "space_group": "Cc", "property": "Pockels effect", "method": {"name": "r²SCAN perturbation theory for χ⁽²⁾, the Raman tensors, the Born charges and the vibrations at Γ, in a clamped cell at 0 K and at low optical frequency", "program": "The DFT code, with our own scripts for combining those by Veithen, Gonze and Ghosez's formula", "known_error": "In our tests on three crystals whose gaps in r²SCAN are under 1.5 eV, CdSe's r was 0.9 times the measured one, GaAs's 1.4 times, and CuCl's had the wrong sign."}, "notes": ["r is in Voigt's notation, with x along a, y along b and z normal to both. Symmetry gives the entries that aren't listed, and all change sign in the inverted crystal.", "Each largest value is over all polarisations of the light and directions of the field. The field's sense, which isn't given, is the one that makes r positive, and its parts' signs follow that.", "A field E changes the refractive index n by −n³rE/2.", "The electrons' and the ions' parts are given for the six largest entries only."], "structure": {"cell": {"a": 12.598, "b": 14.034, "c": 8.881, "beta": 134.65}, "sites": [["La", "4a", 0, 0.0376, 0], ["La", "4a", 0.1036, 0.4572, 0.9107], ["La", "4a", 0.1766, 0.2279, 0.7529], ["La", "4a", 0.3802, 0.1919, 0.5569], ["P", "4a", 0.0639, 0.1332, 0.3556], ["P", "4a", 0.2046, 0.3794, 0.3185], ["P", "4a", 0.294, 0.1289, 0.1459], ["P", "4a", 0.3135, 0.0346, 0.9538], ["P", "4a", 0.3213, 0.3722, 0.6552], ["P", "4a", 0.3954, 0.3691, 0.105], ["P", "4a", 0.4619, 0.2443, 0.3068], ["P", "4a", 0.4652, 0.1152, 0.9607]], "relaxed_in": "r²SCAN", "starting_structure": "a measured one from the Crystallography Open Database"}, "values": {"largest_r_pm_per_V": 2.57, "largest_n3r_pm_per_V": 124, "largest_n3r_over_the_permittivity_along_the_field_pm_per_V": 5.77, "of_the_largest_r": {"light_polarised": "at θ = 85° from z and φ = 0° from x", "field": "at θ = 88° from z and φ = 0° from x", "electrons_part_pm_per_V": 2.83, "ions_part_pm_per_V": -0.26, "clamped_permittivity_along_the_field": 21.5}, "r_pm_per_V": {"r11": 2.55, "r33": -1.74, "r42": 1.2, "r62": 1.0, "r23": 0.97, "r21": 0.79, "r53": 0.49, "r31": 0.33, "r51": 0.18, "r13": 0.01}, "electrons_parts_pm_per_V": {"r11": 2.77, "r33": -0.87, "r42": 1.34, "r62": 0.64, "r23": 1.3, "r21": 0.6}, "ions_parts_pm_per_V": {"r11": -0.22, "r33": -0.88, "r42": -0.14, "r62": 0.36, "r23": -0.33, "r21": 0.19}, "refractive_indices_for_light_polarised": {"at θ = 60° from z and φ = 0° from x": 3.632, "at θ = 30° from z and φ = 180° from x": 3.685, "along b": 3.719}}, "ground_state": {"method": "r²SCAN", "program": "dft", "energy_above_hull_meV_per_atom": 0, "magnetic_order": "none"}, "notes_on_the_results": {"notes": ["The electrons' response keeps r²SCAN's own gap, which is about 0.8 eV on its k-mesh, though a mesh can miss the band edges. The cell is clamped, as above its acoustic resonances, so the part that a piezoelectric strain adds is left out.", "The product n³r is largest for about the same light and field as r.", "The ratio of n³r to the clamped permittivity along the field is largest for about the same light and field as r.", "The remaining notes are on the crystal's structure and ground state.", "At its size, the gap in r²SCAN is typically 20 to 40% too narrow, by our tests, and can be under half the real one."]}, "run_times": {"this_property": ["r²SCAN DFPT Raman tensors and χ⁽²⁾ with their ground state (24 atoms, 3×3×3 k-mesh, 4×4×4 k-mesh for the density and further k-points of its own for the field's response): 15 min on 16 vCPUs (AMD EPYC).", "r²SCAN DFPT Γ-point phonons, permittivity and Born charges with their ground state (24 atoms, 48 k-points, further k-points of its own for the field's response): 2.6 min on 16 vCPUs (AMD EPYC).", "Together these used 4.7 vCPU-hours."]}}